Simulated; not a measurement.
{"material": "amorphous SiO₂/largely crystalline HfO₂ with an oxide layer of 50% In and 50% Na", "family": "dipole layers between amorphous silica and largely crystalline hafnia", "design": {"dopant": "Na", "codopant": "In", "share": 50}, "added_cations_1e14_per_cm2": {"In": 3.63, "Na": 3.63}, "method": "Learned potentials made this structure. NEP89 quenched the two films, and PET-MAD relaxed them, and then, with every mass set to 25 u, melted the middle of the stack at 5000 K, held it at 3200 K for 4.5 ps, cooled it to 1400 K in 9 ps and then to 100 K, and relaxed it. r²SCAN at 500 eV (PAW, Γ point, dipole correction) then relaxed it for up to 12 steps, towards 0.12 eV/Å. Atoms tagged 0 stayed where the potentials put them, and those tagged 2 moved as one body. The undoped stacks' and crystalline oxides' values were calculated beforehand in the DFT code, with the same PAW files. A threshold shift is the vacuum step of a blank, which is the same stack with a layer of HfO₂, less this stack's.", "check_against_measurements": "This method missed its check: for six elements, differences between mean shifts were 0.32 V off, where 0.25 was allowed and predicting no change gives 0.44. That supports a large change's direction, and not its size. The other quantities are unchecked. No measured shift was compared for In. No measured shift was compared for Na.", "limits": "There is no silicon channel, gate metal or fixed charge, and the layer was put at the interface by hand. The potentials have no explicit long-range electrostatics. PET-MAD's energies favour large dipoles more than r²SCAN's do, so it probably exaggerates differences between layers. The slab's free faces can set its gap. The melt's height is fixed by an assumed volume for each oxide, which the added thickness mostly repeats.", "note": "This is one small glass. Its step scatters from glass to glass by 0.6 to 1.2 V, depending on the layer, so only the mean of many is a prediction. A state's shares are as the DFT code divides it among the atoms, and another division would give other shares.", "zero_of_the_shifts": "The blank only adds HfO₂ to HfO₂, which should shift nothing, yet its vacuum step lies 0.26 ± 0.05 V from that of the stack with no layer, for an unknown cause. So the zero of these shifts is unsure by about that much, and those from the blank were mostly more negative than the measured ones.", "threshold_shift_of_all_cells_V": {"mean": -0.918, "standard_error": 0.085, "cells": 128, "mean_from_the_stack_with_no_layer": -0.653}, "r2SCAN": {"vacuum_step_hafnia_less_silica_eV": -1.186, "slab_gap_eV": 3.339, "highest_filled_state_shares": {"O": 0.95, "Si": 0.01, "Hf": 0.03, "Na": 0.0, "In": 0.02}, "lowest_empty_state_shares": {"O": 0.55, "Si": 0.03, "Hf": 0.09, "Na": 0.07, "In": 0.27}, "threshold_shift_V": -0.742, "largest_force_left_eV_per_angstrom": 0.056, "dopants": {"In": {"effective_coordination_number": 4.09, "oxygen_bond_angstrom": 2.084, "share_of_its_oxygens_on_Si": 0.44, "share_of_its_oxygens_on_Hf": 0.5}, "Na": {"effective_coordination_number": 4.32, "oxygen_bond_angstrom": 2.427, "share_of_its_oxygens_on_Si": 0.65, "share_of_its_oxygens_on_Hf": 0.41}}, "Si_O_Si_bridges": 43, "oxygens_on_one_Si": 10, "O_O_bonds": 0}, "structure_from_the_learned_potentials": {"cell_angstrom": [10.5, 10.5, 29.0], "elements": "O O O O Si O O Si Si Si O O Si O O O O Si Si O O O O O Si Si O Si O O O O O Si Si Si O Si Si Si Si O O O O O O Si O O O O O O O O O O Si Si Si O O Si O O Si O O O Si O O O O O Hf O O Hf O O O O Hf O O O O O O O Hf O Hf O Hf O O Hf O O Hf Hf Hf Hf O Hf Hf O O Hf O O Hf O O O O O O Hf Hf O Hf O O O O O Hf Hf Hf O O Hf O Hf O O Hf O O O Na In O O Na In O O In Na In Na O O O O", "tags": "1011010000011000100100010110010101111111100011011001010111101110100100012111122221221221111122111222111211122112121221212111211212122222122112221111111111111111", "positions_angstrom": [[1.978, 5.967, 10.667], [8.428, 9.501, 7.616], [1.118, 2.761, 9.861], [3.244, 4.98, 12.701], [6.46, 1.243, 6.14], [9.012, 8.222, 12.34], [7.334, 5.438, 5.857], [0.918, 10.482, 6.654], [5.293, 10.36, 8.385], [8.407, 6.592, 6.315], [3.147, 2.494, 6.223], [6.851, 3.208, 15.116], [7.582, 8.169, 11.591], [2.041, 4.934, 6.193], [6.105, 4.55, 8.107], [6.341, 0.931, 7.732], [5.273, 0.185, 9.938], [0.314, 2.493, 8.467], [7.405, 8.448, 8.312], [1.926, 9.289, 10.583], [0.814, 1.424, 7.377], [8.409, 8.034, 5.485], [5.873, 8.886, 7.923], [4.515, 5.256, 10.299], [0.693, 5.272, 7.061], [5.477, 10.292, 12.69], [5.745, 1.372, 12.225], [3.574, 0.929, 6.268], [9.287, 2.164, 8.86], [5.407, 2.804, 9.937], [3.861, 0.274, 7.744], [4.051, 9.977, 12.015], [2.281, 0.068, 5.756], [0.633, 9.248, 9.545], [3.443, 5.91, 11.339], [1.722, 4.79, 13.356], [6.046, 4.324, 12.635], [0.654, 6.244, 9.817], [9.132, 1.289, 10.21], [7.264, 4.612, 15.805], [2.853, 8.911, 11.912], [7.872, 6.982, 7.808], [10.147, 10.115, 5.706], [5.003, 0.852, 5.47], [6.7, 9.423, 12.128], [0.026, 7.755, 9.873], [0.218, 3.897, 7.726], [6.016, 1.476, 10.608], [2.128, 9.097, 13.381], [9.927, 5.966, 6.29], [1.153, 6.205, 8.289], [6.797, 6.828, 12.15], [7.592, 0.254, 5.48], [0.648, 0.742, 19.083], [3.555, 4.084, 8.234], [7.572, 1.097, 10.423], [3.651, 7.475, 11.746], [8.67, 5.14, 13.0], [0.181, 3.552, 10.98], [6.264, 4.364, 6.475], [7.077, 5.466, 13.041], [10.077, 10.44, 10.053], [10.194, 4.992, 10.317], [4.898, 4.13, 9.147], [9.597, 2.363, 11.38], [6.743, 2.852, 6.025], [3.355, 4.049, 6.608], [3.355, 2.09, 14.062], [0.94, 9.397, 7.858], [4.732, 4.597, 5.92], [8.635, 9.6, 6.007], [7.555, 8.347, 9.947], [4.515, 9.564, 21.714], [6.144, 7.532, 18.694], [6.432, 4.945, 17.188], [3.166, 4.283, 19.79], [9.791, 4.427, 17.912], [7.284, 0.818, 23.474], [1.986, 9.562, 21.508], [0.744, 2.564, 23.096], [7.283, 7.82, 23.486], [8.886, 4.558, 16.026], [7.283, 4.313, 23.48], [4.84, 4.318, 23.523], [4.606, 4.175, 17.997], [4.84, 7.812, 23.525], [4.519, 2.566, 21.709], [9.771, 8.027, 15.365], [8.028, 0.813, 19.873], [5.952, 4.421, 19.592], [1.576, 4.095, 14.805], [3.147, 0.864, 19.875], [5.989, 2.565, 23.103], [9.762, 9.564, 21.717], [4.32, 7.987, 18.031], [2.951, 9.533, 17.988], [7.244, 2.686, 19.381], [4.842, 0.817, 23.525], [7.235, 6.073, 21.525], [5.987, 9.564, 23.106], [3.574, 6.05, 17.97], [0.684, 7.921, 19.051], [9.954, 1.062, 17.463], [0.738, 6.065, 23.099], [1.735, 2.705, 19.379], [1.718, 9.538, 19.499], [8.342, 7.822, 19.976], [3.401, 7.814, 21.994], [5.983, 6.065, 23.106], [0.64, 4.398, 19.617], [0.417, 0.97, 15.781], [8.648, 7.816, 22.008], [5.629, 2.24, 18.268], [7.233, 9.566, 21.521], [7.25, 6.017, 19.358], [4.518, 6.066, 21.706], [10.096, 4.318, 23.527], [5.397, 10.057, 14.268], [2.037, 7.818, 23.472], [8.898, 9.697, 17.811], [9.764, 6.068, 21.713], [1.891, 6.033, 19.268], [7.438, 9.45, 19.257], [3.158, 7.806, 19.864], [3.404, 4.316, 21.991], [5.607, 9.897, 18.42], [3.111, 2.623, 17.897], [1.99, 2.567, 21.508], [4.136, 8.069, 16.051], [2.037, 4.311, 23.465], [4.193, 0.79, 18.111], [3.406, 0.815, 21.991], [8.652, 4.317, 22.006], [10.097, 0.816, 23.526], [9.766, 2.568, 21.713], [0.742, 9.562, 23.098], [8.518, 4.285, 19.782], [8.654, 0.816, 22.003], [2.037, 0.812, 23.462], [0.656, 2.867, 17.548], [2.465, 2.541, 15.772], [1.988, 6.071, 21.512], [10.095, 7.813, 23.53], [7.239, 2.57, 21.519], [0.032, 9.818, 14.15], [5.073, 3.172, 14.032], [0.81, 5.843, 17.507], [8.609, 2.53, 17.86], [9.359, 3.226, 14.108], [9.922, 7.705, 17.35], [0.902, 3.791, 12.376], [6.873, 5.842, 14.691], [9.69, 6.8, 13.732], [2.484, 6.083, 15.835], [3.456, 9.704, 14.903], [6.237, 8.014, 14.984], [4.062, 3.881, 15.998], [1.14, 6.272, 13.512], [3.481, 0.746, 16.248], [8.718, 6.194, 18.041]]}, "structure_after_r2SCAN": {"cell_angstrom": [10.5, 10.5, 29.0], "elements": "O O O O Si O O Si Si Si O O Si O O O O Si Si O O O O O Si Si O Si O O O O O Si Si Si O Si Si Si Si O O O O O O Si O O O O O O O O O O Si Si Si O O Si O O Si O O O Si O O O O O Hf O O Hf O O O O Hf O O O O O O O Hf O Hf O Hf O O Hf O O Hf Hf Hf Hf O Hf Hf O O Hf O O Hf O O O O O O Hf Hf O Hf O O O O O Hf Hf Hf O O Hf O Hf O O Hf O O O Na In O O Na In O O In Na In Na O O O O", "tags": "1011010000011000100100010110010101111111100011011001010111101110100100012111122221221221111122111222111211122112121221212111211212122222122112221111111111111111", "positions_angstrom": [[1.995, 5.962, 10.626], [8.428, 9.501, 7.616], [1.126, 2.755, 9.847], [3.26, 5.064, 12.668], [6.46, 1.243, 6.14], [9.01, 8.281, 12.284], [7.334, 5.438, 5.857], [0.918, 10.482, 6.654], [5.293, 10.36, 8.385], [8.407, 6.592, 6.315], [3.147, 2.494, 6.223], [6.802, 3.226, 14.886], [7.585, 8.229, 11.548], [2.041, 4.934, 6.193], [6.105, 4.55, 8.107], [6.341, 0.931, 7.732], [5.275, 0.18, 9.939], [0.314, 2.493, 8.467], [7.405, 8.448, 8.312], [1.964, 9.328, 10.491], [0.814, 1.424, 7.377], [8.409, 8.034, 5.485], [5.873, 8.886, 7.923], [4.529, 5.288, 10.257], [0.693, 5.272, 7.061], [5.48, 10.334, 12.688], [5.732, 1.404, 12.202], [3.574, 0.929, 6.268], [9.287, 2.164, 8.86], [5.38, 2.793, 9.915], [3.861, 0.274, 7.744], [4.044, 10.004, 12.033], [2.281, 0.068, 5.756], [0.63, 9.256, 9.525], [3.462, 5.956, 11.282], [1.703, 4.88, 13.243], [6.044, 4.353, 12.409], [0.655, 6.252, 9.812], [9.131, 1.288, 10.205], [7.236, 4.625, 15.563], [2.85, 8.94, 11.826], [7.872, 6.982, 7.808], [10.147, 10.115, 5.706], [5.003, 0.852, 5.47], [6.697, 9.456, 12.136], [0.037, 7.764, 9.879], [0.218, 3.897, 7.726], [6.011, 1.481, 10.59], [2.057, 9.102, 13.25], [9.927, 5.966, 6.29], [1.153, 6.205, 8.289], [6.793, 6.868, 12.0], [7.592, 0.254, 5.48], [0.568, 0.802, 18.741], [3.555, 4.084, 8.234], [7.57, 1.11, 10.426], [3.678, 7.527, 11.637], [8.655, 5.148, 12.808], [0.184, 3.557, 10.945], [6.264, 4.364, 6.475], [7.066, 5.487, 12.844], [10.074, 10.441, 10.048], [10.195, 4.994, 10.286], [4.898, 4.13, 9.147], [9.609, 2.365, 11.369], [6.743, 2.852, 6.025], [3.355, 4.049, 6.608], [3.234, 2.265, 13.789], [0.94, 9.397, 7.858], [4.732, 4.597, 5.92], [8.635, 9.6, 6.007], [7.572, 8.431, 9.923], [4.411, 9.649, 21.4], [6.136, 7.61, 18.267], [6.438, 4.944, 16.969], [3.08, 4.339, 19.494], [9.735, 4.513, 17.627], [7.18, 0.903, 23.159], [1.882, 9.647, 21.193], [0.64, 2.649, 22.782], [7.18, 7.905, 23.171], [8.865, 4.619, 15.728], [7.18, 4.398, 23.165], [4.737, 4.403, 23.208], [4.54, 4.236, 17.739], [4.736, 7.897, 23.21], [4.415, 2.651, 21.394], [9.686, 8.11, 15.157], [7.948, 0.9, 19.563], [5.865, 4.504, 19.332], [1.504, 4.268, 14.718], [3.058, 0.926, 19.562], [5.885, 2.65, 22.788], [9.658, 9.649, 21.402], [4.268, 8.056, 17.762], [2.864, 9.594, 17.644], [7.166, 2.773, 19.07], [4.738, 0.902, 23.21], [7.131, 6.158, 21.21], [5.884, 9.649, 22.791], [3.534, 6.116, 17.723], [0.607, 8.001, 18.8], [9.854, 1.156, 17.133], [0.635, 6.15, 22.784], [1.644, 2.771, 19.076], [1.649, 9.623, 19.18], [8.247, 7.908, 19.655], [3.297, 7.899, 21.679], [5.879, 6.15, 22.791], [0.565, 4.468, 19.328], [0.267, 1.109, 15.428], [8.544, 7.901, 21.693], [5.538, 2.298, 18.007], [7.13, 9.651, 21.206], [7.173, 6.092, 19.034], [4.414, 6.152, 21.391], [9.992, 4.403, 23.212], [5.393, 10.134, 14.264], [1.933, 7.903, 23.157], [8.803, 9.796, 17.509], [9.66, 6.153, 21.398], [1.827, 6.102, 18.973], [7.353, 9.538, 18.949], [3.088, 7.906, 19.56], [3.3, 4.401, 21.676], [5.494, 9.959, 18.165], [3.032, 2.698, 17.607], [1.887, 2.652, 21.193], [4.098, 8.055, 15.794], [1.933, 4.396, 23.15], [4.108, 0.862, 17.807], [3.302, 0.9, 21.676], [8.548, 4.402, 21.691], [9.993, 0.901, 23.211], [9.662, 2.653, 21.398], [0.638, 9.647, 22.783], [8.44, 4.373, 19.467], [8.55, 0.901, 21.688], [1.933, 0.898, 23.147], [0.58, 2.931, 17.257], [2.38, 2.63, 15.513], [1.884, 6.156, 21.198], [9.991, 7.898, 23.215], [7.135, 2.655, 21.204], [-0.093, 9.852, 13.829], [5.007, 3.265, 13.813], [0.766, 5.932, 17.238], [8.526, 2.619, 17.551], [9.352, 3.182, 13.911], [9.846, 7.816, 17.131], [0.938, 3.8, 12.314], [6.829, 5.866, 14.483], [9.644, 6.781, 13.623], [2.532, 6.197, 15.593], [3.402, 9.706, 14.73], [6.3, 8.067, 14.875], [4.036, 3.96, 15.744], [1.1, 6.358, 13.285], [3.387, 0.836, 15.953], [8.668, 6.266, 17.741]]}, "run_times": ["melt and quench of 2 cells with the learned potential PET-MAD, 64 runs (160 atoms): 1,886 to 6,805 s each on 4 vCPUs (AMD EPYC, Intel Xeon).", "r²SCAN relaxation, 128 runs (160 atoms): 115 to 591 s each on 16 vCPUs (AMD EPYC, Intel Xeon).", "HSE06 single point, 4 runs (160 atoms): 429 to 851 s each on 16 vCPUs (AMD EPYC, Intel Xeon)."]}